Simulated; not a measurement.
{"formula": "Ba2Pd", "space_group": "I4_1/amd", "property": "plasma frequency and Fermi velocity", "method": {"name": "r²SCAN", "program": "The DFT code and BoltzTraP2 26.3.1", "known_error": "In our tests on 28 metals, its plasma frequencies missed the measured ones by 13% in the median and were mostly too high, most of all in the magnets Fe and FeSn, at 1.7 and 2.6 times the measured."}, "notes": ["BoltzTraP2 interpolated the bands from 528 irreducible k-points. The sums over the Fermi surface are at 300 K, without spin–orbit coupling. The plasma frequency is Drude's, unscreened. All electrons are taken to have one mean free path λ, which isn't calculated. Correlations that make electrons heavier are left out."], "caution": "The crystal's structure or ground state is in some doubt; see the notes after the results.", "values": {"plasma_frequency_eV": 2.06, "rms_fermi_velocity_1e5_m_per_s": 3.51, "resistivity_times_mean_free_path_1e-16_ohm_m2": 43.8, "lowest_plasma_frequency_eV": 1.97, "highest_plasma_frequency_eV": 2.23, "resistivity_times_mean_free_path_along_best_axis_1e-16_ohm_m2": 34.9, "resistivity_times_mean_free_path_along_worst_axis_1e-16_ohm_m2": 50.3}, "structure": {"origin_choice": 2, "cell": {"a": 6.385, "c": 13.557}, "sites": [["Ba", "8e", 0, 0.25, 0.1086], ["Pd", "4a", 0, 0.75, 0.125]], "relaxed_in": "r²SCAN", "starting_structure": "a calculated one from the Alexandria database"}, "ground_state": {"method": "r²SCAN", "program": "dft", "energy_above_hull_meV_per_atom": 20, "magnetic_order": "none"}, "notes_on_the_results": {"notes": ["The plasma frequency is 1.97 eV in the ab plane and 2.23 along c, with a root mean square of 2.06. On their own k-mesh, these sums have 0.60 states per eV and atom at the Fermi level.", "The resistivity times λ is 50.3 × 10⁻¹⁶ Ω m² in the ab plane and 34.9 along c, with a harmonic mean of 43.8.", "The remaining notes are on the crystal's structure and ground state.", "The crystal lies 20 meV per atom above another structure of this formula, one from OQMD in space group R3m."]}, "run_times": {"this_property": ["r²SCAN single point with band energies, 2 runs (6 atoms, 144 k-points): 16 s (bands at 34 k-points) and 21 s (bands at 89 k-points) on 4 vCPUs (Intel Xeon).", "r²SCAN single point with band energies, 5 runs (6 atoms, 144 k-points): from 15 s (bands at 180 k-points) to 21 s (bands at 320 k-points) on 16 vCPUs (Intel Xeon), summing to 93 s.", "BoltzTraP2, band interpolation and Boltzmann transport, 4 runs (6 atoms, 4 bands): from 2 s (89 irreducible k-points) to 3 s (528 irreducible k-points) on 4 vCPUs (AMD EPYC), summing to 10 s.", "Together these used 28 vCPU-minutes."]}}